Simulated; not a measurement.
{"material": "LaGe on diamond(001)", "family": "contacts to diamond", "design": {"semiconductor": "diamond", "face": "(001)", "contact": "LaGe", "termination": null}, "name": "LaGe on diamond(001)", "semiconductor": "diamond", "semiconductor_face": "(001)", "contact": "LaGe", "contact_structure": "relaxed from COD 7222537", "contact_space_group": "Cmcm", "spin": "none, so any magnetic order is left out", "terminating_element": null, "segregated_element": null, "method": "Periodic cells of alternating semiconductor and contact, each with two interfaces and its own orientation of the contact, which takes the strain. The learned potential PET-MAD chose each cell's endings and arrangement. Our DFT code then relaxed all but the semiconductor's middle in r²SCAN (PAW, 480 eV). A barrier joins r²SCAN's Fermi level to the bulk's HSE06 band edges through the electrostatic potential in that middle, with spin–orbit coupling in the valence edge. It and the interface energy are means of the cell's two interfaces. The interface energy is against the bulk semiconductor and the strained contact, whose strain energy is the learned potential's, at the chemical potentials given, which are in the middle of any range that is left free, and against the pure element for any added atoms. That with no reservoir has each cell at the potentials that favour it least, of those that the two crystals allow. A relaxation has settled once its forces are under 0.12 eV/Å and the next step promises under 0.03 eV, or once they are under 0.35 eV/Å and two steps have gained under 0.03 eV.", "check_against_measurements": {"summary": "This method failed its comparison with measurements on such contacts. Against published hole barriers of 38 contacts on bare or terminated diamond, it was 0.62 eV off (root mean square), and 0.31 eV too high on average. The difference between two contacts or terminations was 0.66 eV off, which ties with the 0.67 eV of predicting none. Compounds and interface energies are unchecked. That comparison came before terminated faces were made to keep their order, and a rerun of most of those cases was no better. The calculated gap is 5.30 eV, against a measured 5.47 (as quoted by Baumann and Nemanich, Journal of Applied Physics 83, 2072, 1998). So these values are this method's, and aren't known to be a real contact's.", "properties": {}}, "notes": ["with one cell, the barrier is that of the arrangement found, and another search could give a different one", "every interface is clean and at 0 K; the search lets the outer 3 to 4 Å of each crystal mix, which for a reactive metal can take up most or all of the contact, as that may be only 11 Å thick", "the search is short and can miss the lowest arrangement, and the barriers have no image lowering or band bending", "the k-mesh is shifted to leave out the zone's centre, so states at a band's very edge aren't sampled; a negative barrier means that the Fermi level lies in the band, and its size is rough", "VASP supplied the band edges' small steps from the k-mesh to the true extrema, and the spin–orbit shift"], "caution": "Some of these results are doubtful; see the notes after them.", "electron_barrier_eV": 4.61, "hole_barrier_eV": 0.69, "hse06_band_gap_eV": 5.3, "interface_energy_J_per_m2": 2.95, "interface_energy_with_no_reservoir_J_per_m2": 3.55, "values_are": "means over the cells", "cells_without_a_result": 0, "barrier_standard_error_eV": 0.14, "barrier_standard_error_is": "from the 0.14 eV by which such a contact's cells usually scatter", "chemical_potentials_against_the_elements_eV": {"C": 0.0, "La": -0.95, "Ge": -0.95}, "cells": [{"contact_face": "(110)", "contact_strains_percent": [5.1, -2.5], "area_angstrom2": 50.7, "formula": "C184Ge12La16", "electron_barrier_eV": 4.61, "hole_barrier_eV": 0.69, "interface_energy_J_per_m2": 2.95, "k_mesh": [4, 4, 1], "largest_force_eV_per_angstrom": 0.167, "relaxation_settled": false, "thickest_mixed_layer_angstrom": 0.0, "contact_atoms": 28, "contact_atoms_over_3.6_angstrom_from_the_semiconductors": 20, "structure_from_the_learned_potential": {"lattice_angstrom": [[5.035, 5.035, 0.0], [-5.035, 5.035, 0.0], [1.13, -3.64, 36.209]], "species": ["Ge", "Ge", "La", "La", "La", "La", "C", "C", "C", "C", "C", "C", "C", "C", "C", "C", "C", "C", "C", "C", "C", "C", "C", "C", "C", "C", "C", "C", "C", "C", "C", "C", "C", "C", "C", "C", "C", "C", "C", "C", "C", "C", "C", "C", "C", "C", "C", "C", "C", "C", "C", "C", "C", "C", "C", "C", "C", "C", "C", "C", "C", "C", "C", "C", "C", "C", "C", "C", "C", "C", "C", "C", "C", "C", "C", "C", "C", "C", "C", "C", "C", "C", "C", "C", "C", "C", "C", "C", "C", "C", "C", "C", "C", "C", "C", "C", "C", "C", "C", "C", "C", "C", "C", "C", "C", "C", "C", "C", "C", "C", "C", "C", "C", "C", "C", "C", "C", "C", "C", "C", "C", "C", "C", "C", "C", "C", "C", "C", "C", "C", "C", "C", "C", "C", "C", "C", "C", "C", "C", "C", "C", "C", "C", "C", "C", "C", "C", "C", "C", "C", "C", "C", "C", "C", "C", "C", "C", "C", "C", "C", "C", "C", "C", "C", "C", "C", "C", "C", "C", "C", "C", "C", "C", "C", "C", "C", "C", "C", "C", "C", "C", "C", "C", "C", "C", "C", "C", "C", "C", "C", "La", "La", "La", "La", "Ge", "Ge", "Ge", "Ge", "La", "La", "La", "La", "Ge", "Ge", "Ge", "Ge", "La", "La", "La", "La", "Ge", "Ge"], "cartesian_positions_angstrom": [[-1.316, 7.462, -13.554], [-3.655, 5.149, -13.52], [1.401, 7.324, -12.063], [1.159, 2.765, -11.89], [3.943, 4.958, -11.335], [-1.41, 5.131, -11.263], [-2.529, 3.315, -9.741], [0.02, 6.753, -9.74], [2.524, 6.735, -9.733], [0.024, 8.34, -9.74], [-2.526, 6.773, -9.733], [0.012, 1.722, -9.724], [2.523, 3.344, -9.719], [-0.001, 3.35, -9.712], [-1.251, 8.714, -8.914], [-1.251, 1.366, -8.919], [1.263, 8.71, -8.919], [-1.251, 6.414, -8.915], [1.267, 6.393, -8.917], [-1.259, 3.676, -8.918], [1.264, 3.691, -8.906], [1.269, 1.377, -8.907], [-3.777, 5.041, -8.108], [1.263, 5.042, -8.103], [3.791, 5.042, -8.09], [-1.257, 5.043, -8.097], [-1.246, 7.56, -7.906], [1.269, 7.557, -7.911], [-1.258, 2.525, -7.911], [1.262, 2.53, -7.897], [-2.513, 5.041, -7.175], [0.007, 10.074, -7.166], [0.002, 5.036, -7.168], [2.525, 5.053, -7.17], [2.521, 7.558, -7.066], [2.524, 2.521, -7.06], [0.014, 7.551, -7.062], [0.002, 2.514, -7.061], [0.006, 1.245, -6.215], [-2.517, 6.282, -6.224], [-0.004, 6.282, -6.219], [2.518, 6.294, -6.219], [0.011, 3.788, -6.226], [-2.517, 3.794, -6.228], [2.524, 3.8, -6.232], [-0.002, 8.826, -6.226], [1.269, 3.797, -5.336], [-3.776, 3.793, -5.344], [3.777, 6.281, -5.333], [-3.77, 6.286, -5.325], [-1.254, 3.791, -5.346], [-1.261, 6.275, -5.331], [1.259, 6.286, -5.331], [3.777, 3.798, -5.332], [1.259, 7.562, -4.454], [1.259, 2.529, -4.451], [-1.259, 2.522, -4.454], [-1.259, 7.553, -4.458], [-1.263, 5.03, -4.444], [1.26, 5.04, -4.442], [-3.776, 5.032, -4.444], [3.778, 5.041, -4.438], [0.0, 0.0, -3.561], [0.0, 2.518, -3.561], [-2.518, 2.518, -3.561], [-2.518, 5.036, -3.561], [2.518, 2.518, -3.561], [2.518, 5.036, -3.561], [0.0, 5.036, -3.561], [0.0, 7.553, -3.561], [0.0, 1.259, -2.67], [0.0, 3.777, -2.67], [-2.518, 3.777, -2.67], [-2.518, 6.294, -2.67], [2.518, 3.777, -2.67], [2.518, 6.294, -2.67], [0.0, 6.294, -2.67], [0.0, 8.812, -2.67], [-3.777, 3.777, -1.78], [1.259, 1.259, -1.78], [-1.259, 1.259, -1.78], [-1.259, 3.777, -1.78], [-1.259, 6.294, -1.78], [3.777, 3.777, -1.78], [1.259, 3.777, -1.78], [1.259, 6.294, -1.78], [-3.777, 5.036, -0.89], [1.259, 2.518, -0.89], [-1.259, 2.518, -0.89], [-1.259, 5.036, -0.89], [-1.259, 7.553, -0.89], [3.777, 5.036, -0.89], [1.259, 5.036, -0.89], [1.259, 7.553, -0.89], [-2.518, 2.518, 0.0], [-2.518, 5.036, 0.0], [0.0, 0.0, 0.0], [0.0, 2.518, 0.0], [0.0, 5.036, 0.0], [0.0, 7.553, 0.0], [2.518, 2.518, 0.0], [2.518, 5.036, 0.0], [-2.518, 3.777, 0.89], [-2.518, 6.294, 0.89], [0.0, 1.259, 0.89], [0.0, 3.777, 0.89], [0.0, 6.294, 0.89], [0.0, 8.812, 0.89], [2.518, 3.777, 0.89], [2.518, 6.294, 0.89], [-1.259, 1.259, 1.78], [-1.259, 3.777, 1.78], [-3.777, 3.777, 1.78], [1.259, 1.259, 1.78], [1.259, 3.777, 1.78], [1.259, 6.294, 1.78], [-1.259, 6.294, 1.78], [3.777, 3.777, 1.78], [-1.259, 2.518, 2.67], [-1.259, 5.036, 2.67], [-3.777, 5.036, 2.67], [1.259, 2.518, 2.67], [1.259, 5.036, 2.67], [1.259, 7.553, 2.67], [-1.259, 7.553, 2.67], [3.777, 5.036, 2.67], [0.0, 0.0, 3.561], [0.0, 2.518, 3.561], [-2.518, 2.518, 3.561], [-2.518, 5.036, 3.561], [2.518, 2.518, 3.561], [2.518, 5.036, 3.561], [0.0, 5.036, 3.561], [0.0, 7.553, 3.561], [0.005, 1.258, 4.439], [-0.0, 8.812, 4.439], [-0.007, 3.779, 4.443], [-0.003, 6.294, 4.438], [2.512, 3.778, 4.455], [-2.526, 6.292, 4.455], [-2.52, 3.776, 4.454], [2.52, 6.294, 4.454], [1.241, 8.802, 5.332], [1.24, 1.258, 5.338], [-1.237, 1.258, 5.333], [1.238, 3.779, 5.334], [1.241, 6.294, 5.331], [-1.245, 8.812, 5.33], [-1.25, 3.776, 5.339], [-1.247, 6.301, 5.33], [1.246, 7.548, 6.23], [-3.789, 5.029, 6.217], [1.246, 5.036, 6.226], [-1.25, 7.554, 6.227], [3.795, 5.036, 6.225], [-1.239, 2.516, 6.227], [1.24, 2.52, 6.224], [-1.245, 5.041, 6.221], [-2.519, 5.041, 7.057], [2.512, 2.519, 7.062], [2.521, 7.565, 7.06], [2.52, 5.039, 7.059], [-0.002, 7.551, 7.169], [0.005, 10.075, 7.17], [-0.0, 2.518, 7.183], [0.0, 5.038, 7.173], [2.519, 3.779, 7.9], [-2.52, 6.294, 7.909], [-2.523, 3.788, 7.906], [2.519, 6.304, 7.909], [0.003, 6.293, 8.093], [-0.001, 1.261, 8.102], [-0.008, 3.782, 8.114], [-0.003, 8.813, 8.098], [3.684, 3.776, 8.904], [1.361, 3.77, 8.904], [-1.364, 6.29, 8.91], [-3.693, 3.786, 8.913], [1.366, 6.299, 8.913], [-1.373, 3.779, 8.919], [3.671, 6.301, 8.918], [-3.675, 6.297, 8.92], [-1.692, 7.544, 9.71], [3.335, 5.036, 9.718], [1.726, 5.014, 9.722], [1.714, 2.524, 9.73], [-3.346, 5.037, 9.736], [1.707, 7.571, 9.737], [-1.73, 5.024, 9.741], [-1.741, 2.543, 9.743], [0.086, 6.129, 11.265], [-0.086, 1.424, 11.342], [2.767, 3.674, 11.891], [-2.767, 3.919, 12.066], [0.109, 3.894, 13.522], [2.423, 6.237, 13.562], [4.69, 4.803, 14.183], [1.578, 1.685, 14.168], [-0.306, 6.68, 15.006], [-1.266, 2.595, 15.881], [2.161, 4.202, 16.143], [-3.793, 5.129, 16.895], [-0.686, 5.09, 17.696], [1.28, 7.057, 17.698], [3.693, 5.738, 18.517], [0.631, 2.671, 18.518], [-1.299, 7.673, 19.322], [-2.219, 3.556, 20.073], [1.209, 5.159, 20.334], [0.247, 1.087, 21.211], [-1.627, 6.089, 22.033], [0.306, 7.999, 22.04]]}, "structure_relaxed_in_r2scan": {"lattice_angstrom": [[5.035, 5.035, 0.0], [-5.035, 5.035, 0.0], [0.885, -3.408, 36.568]], "species": ["Ge", "Ge", "La", "La", "La", "La", "C", "C", "C", "C", "C", "C", "C", "C", "C", "C", "C", "C", "C", "C", "C", "C", "C", "C", "C", "C", "C", "C", "C", "C", "C", "C", "C", "C", "C", "C", "C", "C", "C", "C", "C", "C", "C", "C", "C", "C", "C", "C", "C", "C", "C", "C", "C", "C", "C", "C", "C", "C", "C", "C", "C", "C", "C", "C", "C", "C", "C", "C", "C", "C", "C", "C", "C", "C", "C", "C", "C", "C", "C", "C", "C", "C", "C", "C", "C", "C", "C", "C", "C", "C", "C", "C", "C", "C", "C", "C", "C", "C", "C", "C", "C", "C", "C", "C", "C", "C", "C", "C", "C", "C", "C", "C", "C", "C", "C", "C", "C", "C", "C", "C", "C", "C", "C", "C", "C", "C", "C", "C", "C", "C", "C", "C", "C", "C", "C", "C", "C", "C", "C", "C", "C", "C", "C", "C", "C", "C", "C", "C", "C", "C", "C", "C", "C", "C", "C", "C", "C", "C", "C", "C", "C", "C", "C", "C", "C", "C", "C", "C", "C", "C", "C", "C", "C", "C", "C", "C", "C", "C", "C", "C", "C", "C", "C", "C", "C", "C", "C", "C", "C", "C", "La", "La", "La", "La", "Ge", "Ge", "Ge", "Ge", "La", "La", "La", "La", "Ge", "Ge", "Ge", "Ge", "La", "La", "La", "La", "Ge", "Ge"], "cartesian_positions_angstrom": [[-1.512, 7.102, -13.741], [-3.402, 5.269, -13.694], [1.31, 7.434, -11.859], [1.192, 2.63, -11.757], [3.882, 4.992, -11.337], [-1.318, 5.069, -11.253], [-2.522, 3.331, -9.749], [0.006, 6.729, -9.744], [2.522, 6.715, -9.746], [0.013, 8.358, -9.754], [-2.525, 6.742, -9.738], [-0.008, 1.694, -9.738], [2.52, 3.359, -9.739], [-0.017, 3.356, -9.719], [-1.257, 8.718, -8.916], [-1.26, 1.356, -8.91], [1.261, 8.716, -8.926], [-1.26, 6.394, -8.91], [1.26, 6.376, -8.921], [-1.265, 3.676, -8.9], [1.256, 3.697, -8.915], [1.256, 1.354, -8.92], [-3.777, 5.035, -8.116], [1.256, 5.036, -8.105], [3.782, 5.036, -8.096], [-1.265, 5.035, -8.091], [-1.258, 7.557, -7.918], [1.259, 7.548, -7.922], [-1.263, 2.515, -7.907], [1.258, 2.523, -7.921], [-2.525, 5.034, -7.177], [0.005, 10.072, -7.177], [-0.001, 5.036, -7.174], [2.517, 5.039, -7.179], [2.514, 7.55, -7.066], [2.517, 2.518, -7.069], [-0.0, 7.552, -7.068], [0.001, 2.516, -7.066], [0.0, 1.245, -6.227], [-2.519, 6.279, -6.232], [0.0, 6.279, -6.23], [2.514, 6.279, -6.226], [-0.001, 3.79, -6.229], [-2.52, 3.79, -6.23], [2.516, 3.794, -6.235], [0.001, 8.827, -6.232], [1.259, 3.79, -5.342], [-3.777, 3.791, -5.34], [3.775, 6.277, -5.338], [-3.776, 6.28, -5.339], [-1.261, 3.792, -5.339], [-1.26, 6.281, -5.34], [1.256, 6.277, -5.337], [3.775, 3.791, -5.343], [1.258, 7.552, -4.456], [1.258, 2.52, -4.455], [-1.259, 2.517, -4.457], [-1.258, 7.555, -4.456], [-1.259, 5.036, -4.445], [1.259, 5.032, -4.445], [-3.776, 5.035, -4.445], [3.777, 5.032, -4.446], [0.0, 0.0, -3.561], [0.0, 2.518, -3.561], [-2.518, 2.518, -3.561], [-2.518, 5.036, -3.561], [2.518, 2.518, -3.561], [2.518, 5.036, -3.561], [0.0, 5.036, -3.561], [0.0, 7.553, -3.561], [0.0, 1.259, -2.67], [0.0, 3.777, -2.67], [-2.518, 3.777, -2.67], [-2.518, 6.294, -2.67], [2.518, 3.777, -2.67], [2.518, 6.294, -2.67], [0.0, 6.294, -2.67], [0.0, 8.812, -2.67], [-3.777, 3.777, -1.78], [1.259, 1.259, -1.78], [-1.259, 1.259, -1.78], [-1.259, 3.777, -1.78], [-1.259, 6.294, -1.78], [3.777, 3.777, -1.78], [1.259, 3.777, -1.78], [1.259, 6.294, -1.78], [-3.777, 5.036, -0.89], [1.259, 2.518, -0.89], [-1.259, 2.518, -0.89], [-1.259, 5.036, -0.89], [-1.259, 7.553, -0.89], [3.777, 5.036, -0.89], [1.259, 5.036, -0.89], [1.259, 7.553, -0.89], [-2.518, 2.518, 0.0], [-2.518, 5.036, 0.0], [0.0, 0.0, 0.0], [0.0, 2.518, 0.0], [0.0, 5.036, 0.0], [0.0, 7.553, 0.0], [2.518, 2.518, 0.0], [2.518, 5.036, 0.0], [-2.518, 3.777, 0.89], [-2.518, 6.294, 0.89], [0.0, 1.259, 0.89], [0.0, 3.777, 0.89], [0.0, 6.294, 0.89], [0.0, 8.812, 0.89], [2.518, 3.777, 0.89], [2.518, 6.294, 0.89], [-1.259, 1.259, 1.78], [-1.259, 3.777, 1.78], [-3.777, 3.777, 1.78], [1.259, 1.259, 1.78], [1.259, 3.777, 1.78], [1.259, 6.294, 1.78], [-1.259, 6.294, 1.78], [3.777, 3.777, 1.78], [-1.259, 2.518, 2.67], [-1.259, 5.036, 2.67], [-3.777, 5.036, 2.67], [1.259, 2.518, 2.67], [1.259, 5.036, 2.67], [1.259, 7.553, 2.67], [-1.259, 7.553, 2.67], [3.777, 5.036, 2.67], [0.0, 0.0, 3.561], [0.0, 2.518, 3.561], [-2.518, 2.518, 3.561], [-2.518, 5.036, 3.561], [2.518, 2.518, 3.561], [2.518, 5.036, 3.561], [0.0, 5.036, 3.561], [0.0, 7.553, 3.561], [-0.002, 1.258, 4.446], [-0.001, 8.812, 4.444], [0.0, 3.776, 4.446], [0.002, 6.295, 4.445], [2.518, 3.776, 4.455], [-2.517, 6.295, 4.457], [-2.517, 3.776, 4.455], [2.518, 6.295, 4.457], [1.243, 8.81, 5.339], [1.243, 1.257, 5.338], [-1.245, 1.258, 5.342], [1.245, 3.776, 5.341], [1.245, 6.295, 5.341], [-1.243, 8.81, 5.342], [-1.243, 3.777, 5.341], [-1.242, 6.294, 5.339], [1.245, 7.554, 6.232], [-3.792, 5.033, 6.228], [1.246, 5.034, 6.229], [-1.244, 7.552, 6.231], [3.793, 5.034, 6.231], [-1.243, 2.52, 6.231], [1.244, 2.517, 6.229], [-1.245, 5.034, 6.228], [-2.519, 5.034, 7.066], [2.516, 2.519, 7.067], [2.519, 7.556, 7.07], [2.52, 5.037, 7.069], [0.001, 7.554, 7.176], [0.002, 10.068, 7.176], [0.001, 2.521, 7.178], [0.001, 5.032, 7.174], [2.522, 3.778, 7.921], [-2.519, 6.291, 7.908], [-2.522, 3.78, 7.924], [2.52, 6.297, 7.918], [0.001, 6.29, 8.092], [0.001, 1.26, 8.095], [-0.001, 3.778, 8.112], [0.001, 8.811, 8.108], [3.696, 3.773, 8.916], [1.352, 3.773, 8.919], [-1.357, 6.288, 8.9], [-3.694, 3.779, 8.922], [1.36, 6.292, 8.911], [-1.353, 3.779, 8.926], [3.682, 6.297, 8.915], [-3.679, 6.294, 8.908], [-1.676, 7.534, 9.72], [3.36, 5.039, 9.739], [1.706, 5.028, 9.738], [1.695, 2.51, 9.738], [-3.357, 5.042, 9.746], [1.693, 7.559, 9.745], [-1.699, 5.033, 9.747], [-1.71, 2.529, 9.753], [0.043, 6.241, 11.263], [-0.04, 1.358, 11.338], [2.631, 3.706, 11.754], [-2.615, 3.836, 11.84], [0.256, 4.145, 13.709], [2.084, 6.016, 13.764], [4.693, 4.79, 14.299], [1.487, 1.59, 14.316], [-0.503, 6.762, 15.271], [-1.437, 2.664, 15.899], [2.03, 4.24, 16.387], [-3.96, 5.189, 17.119], [-0.816, 5.032, 17.909], [1.23, 7.08, 17.913], [3.405, 5.855, 18.669], [0.411, 2.855, 18.666], [-1.47, 7.74, 19.457], [-2.419, 3.654, 20.202], [1.032, 5.228, 20.689], [0.112, 1.136, 21.309], [-1.884, 6.361, 22.272], [-0.034, 8.161, 22.258]]}}], "notes_on_the_results": {"notes": ["the relaxation of cell 1 stopped before it had settled, so those values aren't a fully relaxed interface's", "the search could add or remove atoms at the chemical potentials given, as if from a reservoir, and the interface energy includes what that gained; had the two crystals been their only source, with pure elements left over, the same cells would give 3.55 J/m², or less if those elements reacted in turn"]}, "run_times": ["structure search with the learned potential PET-MAD (212 atoms): 2,466 s on 16 vCPUs (AMD EPYC).", "r²SCAN relaxation in our DFT code (212 atoms): 557 s on 16 vCPUs (AMD EPYC).", "r²SCAN single point in our DFT code (212 atoms): 424 s on 16 vCPUs (AMD EPYC)."]}